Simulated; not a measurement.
{"formula": "Sn6As2TeSe3", "space_group": "C2/m", "property": "Mössbauer parameters", "of": {"nucleus": "119Sn"}, "method": {"name": "r²SCAN+rVV10", "program": "dft", "known_error": "In our tests its isomer shifts missed 27 measured ones by 0.12 mm/s on average, and its splittings were typically a quarter off, and too large for tin(II)."}, "notes": ["The parameters are for atoms at rest. Velocities are for the γ ray of 23.87 keV. The splitting has the sign of eQVzz, for the excited level's tabulated quadrupole moment Q of −132 mb (Stone, IAEA, INDC(NDS)-0833, 2021). A site's number counts its element's sites in the structure's order.", "The isomer shift is against CaSnO₃ or SnO₂, from the density at the nucleus by a straight line that is fitted to the measured shifts of 27 sites. How well it ranks similar crystals hasn't been tested.", "Spin–orbit coupling is left out, which can move the gradients at and beside Sn and Te. In our tests it moved some heavy elements' by next to nothing, and Bi's in Bi₂Se₃ by over half."], "structure": {"cell": {"a": 18.421, "b": 4.167, "c": 8.449, "beta": 103.26}, "sites": [["Sn", "4i", 0.1738, 0, 0.0972], ["Sn", "4i", 0.1737, 0, 0.5746], ["Sn", "4i", 0.4948, 0, 0.7337], ["As", "4i", 0.3334, 0, 0.6654], ["Te", "2a", 0, 0, 0], ["Se", "2c", 0, 0, 0.5], ["Se", "4i", 0.334, 0, 0.1652]], "relaxed_in": "r²SCAN+rVV10", "starting_structure": "a calculated one from the Alexandria database"}, "values": {"sites": {"Sn1": {"isomer_shift_mm_per_s": 3.16, "quadrupole_splitting_mm_per_s": -0.16, "Vzz_1e21_V_per_m2": 1.82, "asymmetry": 0.62, "Vzz_axis": "at 22° to its shortest bond (to Se)"}, "Sn2": {"isomer_shift_mm_per_s": 3.13, "quadrupole_splitting_mm_per_s": -0.2, "Vzz_1e21_V_per_m2": 2.36, "asymmetry": 0.09, "Vzz_axis": "at 46° to its shortest bond (to As)"}, "Sn3": {"isomer_shift_mm_per_s": 3.27, "quadrupole_splitting_mm_per_s": 0.11}}, "mean_isomer_shift_mm_per_s": 3.19}, "ground_state": {"method": "r²SCAN+rVV10", "program": "dft", "energy_above_hull_meV_per_atom": 67, "magnetic_order": "none"}, "notes_on_the_results": {"notes": ["At Sn1, a coarser mesh of k-points changes the quadrupole splitting by 0.02 mm/s.", "At Sn2, a coarser mesh of k-points changes the quadrupole splitting by 0.01 mm/s.", "At Sn3, a coarser mesh of k-points changes the quadrupole splitting by 0.03 mm/s.", "So its gradient, in 10²¹ V/m², isn't given as a value: Vzz = −1.35 along its bonds to As and Se and η = 0.09.", "By Löwdin's projections, Sn1's valence shell holds 1.76 s and 1.92 p electrons, of which the p orbital along the axis of Vzz holds 0.63 electrons, and the two across it 0.64 each on average; Sn2's valence shell holds 1.74 s and 1.92 p electrons, of which the p orbital along the axis of Vzz holds 0.63 electrons, and the two across it 0.64 each on average; Sn3's valence shell holds 1.78 s and 1.95 p electrons, of which the p orbital along the axis of Vzz holds 0.65 electrons, and the two across it 0.65 each on average. These counts move charge from anions to cations, so they compare only between sites with like neighbours, and to about 0.03 electron. In our tests an imbalance of under 0.2 electron followed the gradient poorly. In a few test crystals an s electron was worth about +3.6 mm/s of shift, and a p electron −0.4."]}, "run_times": {"this_property": ["r²SCAN+rVV10 single point with electric field gradients, 2 runs (12 atoms): 12 s (288 k-points) and 25 s (600 k-points) on 16 vCPUs (AMD EPYC).", "r²SCAN+rVV10 single point (12 atoms, 288 k-points): 27 s on 16 vCPUs (AMD EPYC).", "Together these used 17 vCPU-minutes."]}}